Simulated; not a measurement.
{"formula": "Mg12IrIn6", "space_group": "R-3", "property": "Mössbauer parameters", "of": {"nucleus": "193Ir"}, "method": {"name": "r²SCAN", "program": "dft", "known_error": "These runs use's own PAW data, which differ from the ground state's."}, "notes": ["Spin–orbit coupling is left out, which can move the gradients at and beside Ir and In. In our tests it moved some heavy elements' by next to nothing, and Bi's in Bi₂Se₃ by over half."], "structure": {"cell": {"a": 10.562, "c": 12.866}, "sites": [["Mg", "18f", 0.038, 0.179, 0.8234], ["Mg", "18f", 0.0604, 0.8528, 0.4091], ["Ir", "3a", 0, 0, 0], ["In", "18f", 0.0281, 0.432, 0.7095]], "relaxed_in": "r²SCAN", "starting_structure": "a calculated one from the Alexandria database"}, "values": {"sites": {"Ir": {"isomer_shift_mm_per_s": -0.62, "quadrupole_splitting_mm_per_s": -1.05, "Vzz_1e21_V_per_m2": -6.8, "asymmetry": 0, "Vzz_axis": "along c"}}}, "ground_state": {"method": "r²SCAN", "program": "dft", "energy_above_hull_meV_per_atom": 71, "magnetic_order": "none"}, "notes_on_the_results": {"notes": ["The parameters are for atoms at rest. Velocities are for the γ ray of 73 keV. The splitting has the sign of eQVzz, for the ground level's tabulated quadrupole moment Q of +751 mb (Stone, IAEA, INDC(NDS)-0833, 2021).", "By Löwdin's projections in the DFT code, Ir's d orbitals hold 8.48 electrons, and dxy + dx²−y² − (dxz + dyz)/2 − dz² is −0.17, with z along the axis of Vzz. These counts move charge from anions to cations, so they compare only between sites with like neighbours, and to about 0.03 electron. A positive imbalance makes Vzz more positive, but uneven p orbitals, which aren't counted, often outweigh it.", "The isomer shift is against Ir metal, from the density at the nucleus by a straight line that is fitted to the measured shifts of 7 sites. So few sites make the known error itself unsure, and five of them are complex ions, which we calculated in salts of our own choice."]}, "run_times": {"this_property": ["r²SCAN single point with electric field gradients (19 atoms, 432 k-points): 2.4 min on 4 vCPUs (Intel Xeon).", "r²SCAN single point with electric field gradients on a coarser k-mesh as a check (19 atoms, 250 k-points): 52 s on 4 vCPUs (Intel Xeon).", "r²SCAN single point (19 atoms, 250 k-points): 20 s on 16 vCPUs (Intel Xeon).", "Together these used 18 vCPU-minutes."]}}